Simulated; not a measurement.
{"formula": "C8H6Cl2O4", "space_group": "Pnma", "property": "point defect", "of": {"defect": "C vacancy", "site": ["C", "8d", 0.0112, 0.59, 0.7069]}, "method": {"name": "DD-RSH-CAM supercell at one k-point, with the atoms held where r²SCAN+rVV10 left them after a search in PBEsol, and corrected for its size", "program": "VASP 6.6.1, with our DFT code for the band gap and the permittivities, and pydefect 0.10.1 for the correction"}, "notes": ["Only the nearest neighbours are listed, so longer bonds may be left out.", "In our tests on nine oxides of Zn, Cd or main-group metals, DD-RSH-CAM's gap was always wider than the measured one, by 0.7 eV on average. So this gap may be too wide, and levels may lie nearer one edge or both than is given."], "caution": "Some of these results are doubtful; see the notes after them.", "values": {"host_band_gap_eV": 3.52, "stable_charges": [0], "transition_levels": []}, "structure": {"cell": {"a": 9.891, "b": 15.994, "c": 5.403}, "sites": [["C", "4c", 0.1103, 0.25, 0.1661], ["C", "4c", 0.2841, 0.25, 0.7395], ["C", "8d", 0.0112, 0.59, 0.7069], ["C", "8d", 0.1429, 0.1701, 0.036], ["C", "8d", 0.2312, 0.1719, 0.8436], ["H", "8d", 0.0261, 0.0997, 0.48], ["H", "8d", 0.0478, 0.5265, 0.7313], ["H", "8d", 0.0904, 0.6346, 0.7514], ["O", "4c", 0.0667, 0.25, 0.3763], ["O", "4c", 0.3648, 0.25, 0.567], ["O", "8d", 0.099, 0.0971, 0.1185], ["Cl", "8d", 0.2163, 0.5804, 0.2094]], "relaxed_in": "r²SCAN+rVV10", "starting_structure": "a measured one from the Crystallography Open Database"}, "ground_state": {"method": "r²SCAN+rVV10", "program": "our DFT code", "energy_above_hull_meV_per_atom": 367, "magnetic_order": "none"}, "notes_on_the_results": {"notes": ["Charges from +2 to −2 were calculated, in a supercell of 160 atoms whose images lie 10.8 Å apart. There, at one mean-value k-point, away from Γ, VASP relaxed 15 defect structures with PBEsol, and then, with r²SCAN+rVV10, the best at each charge that the defect held. A relaxation stops, often at its first step in the second functional, once it is predicted to gain under 4 meV more in the first or 8 meV in the second, and that gain is counted. One that runs out of steps may have up to 50 meV left. The size correction (after Kumagai and Oba) uses a static permittivity of 3.5 to 4.0 by axis. Of two sites it is on the one that is lowest at a charge of 0, by 1.73 eV in PBEsol. Its other charges were started only there, and on another site its levels may differ. Of the five sites that C has, only three were calculated.", "VASP then ran DD-RSH-CAM on one of the defect's structures and on the perfect cell, with the atoms held. Those are the states that were stable in r²SCAN or might become so, and the hybrid hasn't tested any other charge. The valence-band top is the perfect cell's highest level, moved by r²SCAN's step from its k-point to the true top, and the gap of 3.5 eV is DD-RSH-CAM's by our DFT code. DD-RSH-CAM's share of exact exchange falls from 100% at short range to 33% at long range, which is the inverse of the crystal's electronic permittivity, and is half way between at 0.4 Å.", "The defect is neutral at every Fermi level, with no level found in the gap. No positive state was found to be stable in the gap. No negative state was found to be stable in the gap.", "Counting from the valence-band top, the study from r²SCAN+rVV10's energies, in HSE06's gap of 1.9 eV, has no level in the gap.", "At a charge of 0, one H atom nearby moves 1.2 Å, into the empty site, and then has 1 O at 0.98 Å, while 2 other H atoms move 0.8 to 1.0 Å, and 4 atoms have between them formed 1 H–H bond of 0.75 Å and 1 H–O bond of 0.98 Å.", "At a charge of 0, DD-RSH-CAM leaves a force of 0.8 eV/Å, net of any in the perfect cell, on an atom, so that state might gain up to some tenths of an eV by relaxing.", "It didn't settle on every site, so a lower one may have been missed.", "The remaining notes are on the crystal's structure and ground state.", "Its volume ends 6% smaller than in the measured structure from which it began. The calculation leaves out thermal and zero-point expansion.", "In our tests on crystals of molecules, so narrow a gap in r²SCAN+rVV10 was typically 25 to 40% narrower than HSE06's, which may itself be too narrow."], "on_the_method": {"known_error": "This sort of defect wasn't checked systematically, but donors' levels deeper than 0.1 eV were 0.4 eV from measured ones on average, and anion vacancies' 0.2 eV."}}, "run_times": {"this_property": ["Our DFT code, r²SCAN DFPT permittivity and Born charges with their ground state (80 atoms, 24 k-points, further k-points of its own for the field's response): 5.0 min on 16 vCPUs (Intel Xeon).", "Our DFT code, RPA@r²SCAN dielectric matrix at one q-point with its ground state (80 atoms, 2 k-points, 3,566 empty bands, 100 eV screening cutoff): 11 min on 16 vCPUs (Intel Xeon).", "Our DFT code, DD-RSH-CAM single point (80 atoms, 8 k-points): 4.2 min on 32 vCPUs (Intel Xeon).", "Our DFT code, DD-RSH-CAM's screened stand-in single point with band energies (80 atoms, 8 k-points, bands at 1 k-point): 4.9 min on 32 vCPUs (Intel Xeon).", "Our DFT code, r²SCAN single point, 2 runs (80 atoms): 6 s (12 k-points) and 40 s (48 k-points) on 16 vCPUs.", "Our DFT code, r²SCAN single point with band energies, 4 runs (80 atoms): from 13 s (30 k-points, bands at 4 k-points) to 50 s (12 k-points, bands at 39 k-points) on 16 vCPUs, summing to 92 s.", "Our DFT code, HSE06 single point with band energies (80 atoms, 8 k-points, bands at 1 k-point): 2.1 min on 32 vCPUs (Intel Xeon).", "Our DFT code, r²SCAN DFPT Γ-point phonons, permittivity and Born charges with their ground state (80 atoms, 24 k-points, further k-points of its own for the field's response): 24 min on 16 vCPUs (Intel Xeon).", "pydefect, finite-size charge corrections, 10 runs: 2 to 4 s each on 4 vCPUs (AMD EPYC), summing to 28 s.", "Its runs, timed or not, include those on the perfect crystal, and the semilocal search for the defect's structures."]}}